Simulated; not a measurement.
{"formula": "Y2RhPt", "space_group": "Amm2", "property": "orbital make-up of the electronic states", "method": {"name": "r²SCAN, with Löwdin's projections of the states", "program": "our DFT code", "known_error": "In our tests on 61 crystals, our DFT code and VASP agreed within 0.05 eV on a centre and 1 point on a share nine times in ten, but another choice of orbitals often changes a share by 10 to 60% of itself, and typically moves a centre by 0.1 eV, or by 0.3 for an early metal's d and 0.7 for a metal's p."}, "notes": ["Our DFT code projects the states on free atoms' orbitals, made orthogonal by Löwdin's method, and our own script averages over energy, so counts and shares are approximate.", "A shell's centre is the mean energy of the middle 80% of its filled states, over all its element's atoms, and its marks are the means around their 10% and 90% points. Its count includes its share of the bonds, so a formally empty shell has one too.", "Energies are from the Fermi level, and states are counted down to −12 eV, or −17 for Y 4d. A shell may have gaps between its marks, so its centre is a mean and needn't be a level. Weight in a distant band can pull a mark far out, and the centre too.", "Densities of states are of both spins, and are converged to about 5%, except beside narrow peaks and in dips. Those at the Fermi level are averaged over about 0.1 eV, so beside a steep edge they take in its tail.", "The rest of the states lies in shells that aren't named, such as most elements' outer s, or in no orbital, as between the atoms. Most metals' empty p shells aren't projected on, so their neighbours' counts and shares take in part of that weight.", "The d shell of Y is wide enough to take in part of the neighbours' states, so its weight in the filled states and at the Fermi level can be too high.", "These states are calculated without spin–orbit coupling, which would split Pt 5d."], "caution": "The crystal's structure or ground state is in some doubt; see the notes after the results.", "values": {"filled_shells": {"Y 4d": {"electrons_per_atom": 1.9, "centre_eV": -2.57, "lower_mark_eV": -4.5, "upper_mark_eV": -0.6}, "Rh 4d": {"electrons_per_atom": 8.5, "centre_eV": -2.17, "lower_mark_eV": -3.9, "upper_mark_eV": -1.3}, "Pt 5d": {"electrons_per_atom": 9.0, "centre_eV": -3.61, "lower_mark_eV": -4.3, "upper_mark_eV": -1.9}}, "states_at_the_fermi_level_per_eV_per_atom": 0.52, "mean_states_per_eV_per_atom_in_ranges_from_the_fermi_level": {"−1.5 to 0 eV": 0.58, "−0.3 to 0 eV": 0.42, "0 to 0.3 eV": 0.7, "0 to 1.5 eV": 0.74}, "shares_at_the_fermi_level_percent": {"Y 4d": 54, "Rh 4d": 12, "Pt 5d": 6, "the rest": 29}, "states_at_the_fermi_level_per_eV_per_atom_of_its_element": {"Y 4d": 0.55, "Rh 4d": 0.24, "Pt 5d": 0.13}}, "structure": {"cell": {"a": 4.272, "b": 3.807, "c": 10.632}, "sites": [["Y", "2a", 0, 0, 0], ["Y", "2b", 0.5, 0, 0.2828], ["Rh", "2a", 0, 0, 0.731], ["Pt", "2b", 0.5, 0, 0.5591]], "relaxed_in": "r²SCAN", "starting_structure": "a calculated one from the Alexandria database"}, "ground_state": {"method": "r²SCAN", "program": "our DFT code", "energy_above_hull_meV_per_atom": 26, "magnetic_order": "none"}, "notes_on_the_results": {"notes": ["Within 1.5 eV of the Fermi level the density of states, per eV and atom and averaged over about 0.1 eV, is highest (1.75) at the lower end of that range. Within 1.5 eV of the Fermi level it is lowest (0.11) at −0.75 eV.", "The remaining notes are on the crystal's structure and ground state.", "Learned potentials relaxed some other structures of this formula and put them higher, and DFT didn't calculate them, so one may still be lower."]}, "run_times": {"this_property": ["Our DFT code, r²SCAN single point with density of states (4 atoms, 800 k-points, 4,860-point k-mesh for the density of states): 20 s on 16 vCPUs (AMD EPYC)."]}}